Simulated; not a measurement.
{"formula": "V5Ge3B", "space_group": "P6_3/mcm", "property": "phonon-limited electrical resistivity", "method": {"name": "An attempt at harmonic phonons and their coupling to the electrons by linear response in r²SCAN, without spin–orbit coupling, and then at the Boltzmann equation, whose result our own script scales to the converged plasma energy", "program": "dft", "known_error": "In our tests it gave 0.35 to 1.6 times the measured resistivities of 37 compounds, and typically 0.85 times."}, "notes": ["Spin fluctuations are left out, and if they are strong here they would add to the resistivity."], "caution": "Some of these results are doubtful; see the notes after them.", "structure": {"cell": {"a": 7.344, "c": 4.902}, "sites": [["V", "4d", "1/3", "2/3", 0], ["V", "6g", 0.2416, 0, 0.25], ["Ge", "6g", 0.5997, 0, 0.25], ["B", "2b", 0, 0, 0]], "relaxed_in": "r²SCAN", "starting_structure": "a calculated one from the Materials Project"}, "values": {"resistivity_300K_microohm_cm": null}, "ground_state": {"method": "r²SCAN", "program": "dft", "energy_above_hull_meV_per_atom": 9, "magnetic_order": "antiferromagnetic"}, "notes_on_the_results": {"notes": ["No value is given. The ground state has moments, which a run in PBEsol didn't keep, and this calculation is of the crystal without them.", "The run's numbers follow all the same. They may be far off.", "The DFT code relaxed the crystal again in r²SCAN, where its volume is 1.1% smaller. Linear response gave its harmonic phonons and their coupling to the electrons, on a mesh that stands for a supercell 15 Å wide. The electrons' smearing of 0.4 eV, with which the phonons were calculated, can hide a weak charge-density wave. For the sums over the Fermi surface, the phonons and their coupling were interpolated onto a much denser mesh.", "By the Boltzmann equation, phonons give a perfect crystal 48.1 μΩ cm at 300 K, as the inverse of its mean conductivity. It is 52.6 in the plane of a and b, and 41.0 along c.", "Carriers, in r²SCAN: a plasma energy of 2.84 eV, 0.64 states per eV per atom at the Fermi level, and a root mean square speed of 0.25 × 10⁶ m/s. The plasma energy is a root mean square over directions. It is 2.69 in the plane of a and b, and 3.10 along c.", "Scattering: λ = 0.35, and λ_tr = 0.38 with each collision counted by how much it turns the current. Half of λ_tr comes from phonons under 27.5 meV. The lifetime, by Drude's formula, is 12.7 fs.", "In μΩ cm, the resistivity is 1207 λ_tr over the square of the plasma energy in eV, times 0.88 for how fully 300 K excites the phonons, and times 0.97 for the rest: the current favours the states that scatter least, and the bands change within kT of the Fermi level. With only the temperature and the phonons' excitation changed, as in Ziman's formula, it rises by 0.410% per K at 300 K, and falls to 4.33 μΩ cm at 77 K, where that formula errs high. Half of the resistivity at 77 K comes from phonons under 20.9 meV.", "The mean free path, weighted by the current, is 3.68 nm. A square wire 8 nm wide along c, the best of three directions at right angles, would have 56.9 μΩ cm, if its walls scatter every electron diffusely. Wires in other directions may differ: in our two tests on cubic metals, they gave up to 7% more in NiAl, and about twice as much in ReO₃.", "By Drude's formula, the resistivity is scaled from the plasma energy on the Fermi surface's mesh to the converged one. The mean free path isn't scaled, and its change with the mesh isn't given. With an eighth of the points on the mesh for the Fermi surface, the resistivity comes out within 1%, and the wire's differs by under 1%. The full mesh's density of states is within 3% of the converged one. The phonons' own mesh wasn't refined. At q = (0, 0, 0.5) and q = (0.5, 0, 0.5) in the reciprocal axes of the cell that is given, where a distortion would double the primitive cell, the phonons are merely interpolated, so an instability there could be missed.", "The remaining notes are on the crystal's structure and ground state.", "DFT often gives a metal weak moments that the real one lacks, so this one's may not be real."]}, "run_times": {"this_property": ["r²SCAN single point, 2 runs (18 atoms): 8 s (45 k-points) and 31 s (490 k-points) on 4 vCPUs (AMD EPYC).", "r²SCAN relaxation (18 atoms, 200 k-points, 6 steps): 13 s on 16 vCPUs (AMD EPYC).", "r²SCAN DFPT electron–phonon coupling with its ground state, Boltzmann resistivity and Eliashberg equations (18 atoms, 96 k-points, 12-point q-mesh, 2,592-point fine k- and q-mesh): 18 min on 60 vCPUs (Intel Xeon).", "Together these used 18 vCPU-hours."]}}